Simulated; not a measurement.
{"formula": "MoMnB2", "space_group": "Amm2", "property": "altermagnetism and spin splitting", "method": {"name": "r²SCAN", "program": "dft", "known_error": "Its classing of a given order agreed with a second analysis for all 137 antiferromagnets in our tests, so it is as sure as the calculated order and structure."}, "notes": ["In the calculated order, spins are opposed in all of the Mn–Mn pairs at 3.02 Å and in none at 3.12 Å. The real crystal's pattern can be another.", "The remaining notes are on the crystal's structure and ground state.", "r²SCAN can give a metal moments that are too large, or that the real one lacks, and can choose the wrong order."], "values": {"is_altermagnet": false, "largest_spin_moment_within_a_sphere_μB": 2.66}, "structure": {"cell": {"a": 3.019, "b": 3.123, "c": 8.115}, "sites": [["Mo", "2a", 0, 0, 0], ["Mn", "2b", 0.5, 0, 0.2873], ["B", "2a", 0, 0, 0.7113], ["B", "2b", 0.5, 0, 0.5855]], "relaxed_in": "r²SCAN", "starting_structure": "a calculated one, made by putting other elements into a structure from the Materials Project or the Crystallography Open Database and relaxing it with the learned potential PET-OMat"}, "ground_state": {"method": "r²SCAN", "program": "dft", "energy_above_hull_meV_per_atom": 8, "magnetic_order": "antiferromagnetic"}, "notes_on_the_results": {"notes": ["It isn't an altermagnet, since a translation takes one spin's atoms to the other's, which makes the two spins' bands the same at every k-point. None of the orders that were searched is one."]}}